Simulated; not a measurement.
{"formula": "Bi0.75Sc0.25FeO3", "space_group": "R3c", "property": "random alloy", "of": {"alloy": "Bi1-xScxFeO3", "x": 0.25}, "method": {"name": "r²SCAN+U (U = 2.5 eV on Fe) on a special quasirandom cell of 80 atoms, at 0 K and without the entropy of mixing; the gap is HSE06's without spin–orbit coupling, from that cell's highest filled level to its lowest empty one", "program": "The DFT code, and icet 4.0 for the arrangement", "known_error": "In our tests on 44 magnetic insulators of 3d metals, HSE06 missed the measured gap, mostly an edge of absorption, by 0.7 eV on average, and was usually too wide."}, "notes": ["The gap is that of one small arrangement, whose outermost levels may lie on a few atoms, so it can differ in a larger cell.", "In our tests two codes' mixing energies differed by up to 1.3 meV per atom, which here would be 0.03 eV in the interaction parameter.", "r²SCAN+U can choose the wrong magnetic order for an end member, or give one to a crystal that really has none.", "Spin–orbit coupling is left out, which may narrow the gap.", "The cell holds only 4 Sc atoms, so it is a rough stand-in for a random alloy.", "The distances are means over each shared site's 6 nearest atoms."], "caution": "Some of these results are doubtful; see the notes after them.", "values": {"band_gap_eV": 3.22, "mixing_energy_meV_per_atom": 32.0, "interaction_parameter_eV_per_shared_site": 0.853, "formation_energy_eV_per_atom": -1.817, "net_spin_moment_μB_per_atom": 0.0, "mean_sizes_of_spin_moments_in_atomic_spheres_μB": {"Fe": 3.88}, "density_g_per_cm3": 7.49, "volume_Å3_per_atom": 12.04, "volume_above_vegards_law_percent": -0.5, "mean_nearest_neighbour_distances_Å": {"Bi–O": 2.37, "Sc–O": 2.18}}, "structure": {"cell": {"a": 5.492, "c": 13.833}, "sites": [[{"Bi": 0.75, "Sc": 0.25}, "6a", 0, 0, 0], ["Fe", "6a", 0, 0, 0.2214], ["O", "18b", 0.0865, 0.352, 0.2866]], "relaxed_in": "r²SCAN+U", "starting_structure": "one between the relaxed BiFeO3 and FeScO3, both begun in the structure of BiFeO3, which is a measured one from the Crystallography Open Database"}, "ground_state": {"method": "r²SCAN+U", "program": "dft", "energy_above_hull_meV_per_atom": 43}, "notes_on_the_results": {"notes": ["Those differ slightly, which adds to the error of any difference between the runs, and can by itself fail a check.", "Among measured and predicted phases the hull is of Fe2O3 (R-3c), Bi2O3 (P2_1/c) and Sc2O3 (Ia-3), and lies 11 meV per atom below the end members in this structure, from which the mixing energy is taken.", "The cell's spins were started in the antiferromagnetic order that was found for BiFeO3. No other start was tried, so a lower state may exist, and a real alloy's spins may be disordered. The mixing energy is taken from each end member's own lowest state, which for FeScO3 is antiferromagnetic.", "The structure is the supercell's average, in BiFeO3's symmetry, and the atoms lie up to 0.31 Å from its sites. A learned potential took the relaxation's first steps, and DFT finished it.", "The formation energy is relative to rhombohedral Bi, hcp Sc (ferromagnetic in r²SCAN, unlike the real metal; the moments lower that metal by about 40 meV per Sc atom), Fe's fitted energy and O₂'s fitted energy."]}, "run_times": {"this_property": ["r²SCAN+U single point, 9 runs: from 5 s (10 atoms, 4×4×4 k-mesh, light settings) to 27 s (10 atoms, 7×7×7 k-mesh, spin-polarised) on 4 vCPUs (Intel Xeon), summing to 1.9 min.", "r²SCAN+U single point, 2 runs (spin-polarised): 8 s (20 atoms, 32 k-points, light settings) and 14 s (10 atoms, 7×7×7 k-mesh) on 16 vCPUs (Intel Xeon).", "r²SCAN+U relaxation, 2 runs (10 atoms, 4×4×4 k-mesh, spin-polarised, 7 steps): 19 to 20 s each on 4 vCPUs (Intel Xeon).", "r²SCAN+U single point with band energies, 3 runs (10 atoms, 7×7×7 k-mesh, spin-polarised): from 11 s (bands at 57 k-points) to 19 s (bands at 97 k-points) on 16 vCPUs (Intel Xeon), summing to 48 s.", "r²SCAN+U single point with band energies (10 atoms, 4×4×4 k-mesh, bands at 15 k-points, spin-polarised): 11 s on 4 vCPUs (Intel Xeon 6975P-C).", "r²SCAN+U+SOC single point with band energies (10 atoms, 4×4×4 k-mesh, bands at 15 k-points): 44 s on 16 vCPUs (Intel Xeon).", "The learned potential PET-OMat, first guess at the structure, which DFT may not use (10 atoms): 8 s on 4 vCPUs (AMD EPYC).", "r²SCAN+U single point, 14 runs (spin-polarised): from 7 s (10 atoms, 98 k-points, light settings) to 23 s (10 atoms, 7×7×7 k-mesh) on 4 vCPUs (AMD EPYC), summing to 3.3 min.", "r²SCAN+U single point, 5 runs (spin-polarised): from 13 s (20 atoms, 108 k-points, light settings) to 4.0 min (80 atoms, 48 k-points) on 16 vCPUs (AMD EPYC), summing to 5.1 min.", "r²SCAN+U relaxation, 3 runs (10 atoms, spin-polarised): from 12 s (4×4×4 k-mesh, 2 steps) to 18 s (108 k-points, 5 steps) on 4 vCPUs (AMD EPYC), summing to 47 s.", "r²SCAN+U relaxation, 2 runs (spin-polarised): 12 s (10 atoms, 108 k-points, 6 steps) and 2.3 min (80 atoms, 12 k-points, 5 steps) on 16 vCPUs (AMD EPYC).", "r²SCAN+U single point (10 atoms, 108 k-points, light settings): 6 s on 4 vCPUs (AMD EPYC).", "r²SCAN+U single point with band energies, 7 runs (spin-polarised): from 8 s (10 atoms, 7×7×7 k-mesh, bands at 15 k-points) to 12 min (80 atoms, 48 k-points, bands at 82 k-points) on 16 vCPUs (AMD EPYC), summing to 32 min.", "The learned potential PET-OMat, relaxations of the shaken end members, with the choice of their supercell (80 atoms): 37 s on 4 vCPUs (Intel Xeon).", "icet and the learned potential PET-OMat, search for a special quasirandom structure, and its relaxation to start DFT from (80 atoms): 31 s on 4 vCPUs (Intel Xeon).", "HSE06 single point with band energies (80 atoms, 8 k-points, bands at 2 k-points, spin-polarised): 4.4 min on 32 vCPUs (AMD EPYC).", "Together these used 14 vCPU-hours.", "Of these, the runs added for a random alloy's supercell (methods run: r²SCAN+U, a learned potential, HSE06) used 14 vCPU-hours.", "A calculation may also rest on runs that weren't added for it.", "Its runs, timed or not, include those on its pure end members."]}}